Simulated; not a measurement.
{"series": "Core levels after a step on several surfaces: first TiCl₄ dissociates at its bond to Cl; and in this step the fragment gives Cl to the face", "what_changes": "the surface", "about": "These values are gathered from the members' own records, and the series may have further members that aren't given here. A pair of members is compared in the methods that have both. The methods disagree on it if two put it in opposite orders, each by more than any stated margin, and it's otherwise too close to tell if one is within that margin. Signs are counted likewise. A percentage is null where the mean size is within the margin. Agreement between methods doesn't show that they're right.", "quantities": [{"quantity": "Ti 2p3/2 binding energy from the Fermi level, in eV", "methods_and_checks": ["Plane-wave PAW DFT in VASP 6.6.1, as the difference of total energies with and without a core hole, corrected on a surface for the hole's periodic images. Each functional takes the same structure, which r²SCAN+rVV10 in our DFT code relaxed, mostly from a learned potential's proposal. Each element's binding energies are tied to one measured line, so the functionals' agreement on their size shows little, and it's their changes between members that test them. The runs have a frozen core, and on our test molecules r²SCAN's 2p shifts of Al, Si, P and S were on average 6 to 7% larger than all-electron PySCF's, by up to 0.6 eV, and some metals' were off by as large a share or more. A small shift whose initial- and final-state parts nearly cancel can be off by a larger one. A member with unlike atoms of an element gives the sort that its note names. Unless the quantity names an element, that atom can be of another element from one member to the next, as the one that binds comes first. Outside metals each face has its own zero, its vacuum level, so a change of binding energy between faces includes that of their potentials, and spectra wouldn't show it as it stands. Members can differ in their site and coverage, and their own records have the known errors."], "members": [{"member": "bare Co(0001)", "note": "2p3/2 of Ti in Cl2Ti, bonded to 2 Cl, and to 4 Co of the surface; its own record has a doubt; its sort is unchecked against measurements. The runs are spin-polarised, and for such a Ti cases with and without spin compare poorly.", "r²SCAN": 453.99, "RPBE": 454.2, "PBEsol": 454.25}, {"member": "bare Ir(111)", "note": "2p3/2 of Ti in Cl2Ti, bonded to 2 Cl, and to 4 Ir of the surface; its own record has a doubt; its sort is unchecked against measurements. The runs have no spin, and for such a Ti cases with and without spin compare poorly.", "RPBE": 454.68, "PBEsol": 454.66}, {"member": "bare Mo(110)", "note": "2p3/2 of Ti in Cl2Ti, bonded to 2 Cl, and to 4 Mo of the surface; its own record has a doubt; its sort is unchecked against measurements. The runs have no spin, and for such a Ti cases with and without spin compare poorly.", "RPBE": 453.98, "PBEsol": 453.98}, {"member": "bare Pt(111)", "note": "2p3/2 of Ti in Cl2Ti, bonded to 2 Cl, and to 4 Pt of the surface; its own record has a doubt; its sort is unchecked against measurements. The runs have no spin, and for such a Ti cases with and without spin compare poorly.", "RPBE": 455.09, "PBEsol": 455.05}, {"member": "bare Rh(111)", "note": "2p3/2 of Ti in Cl2Ti, bonded to 2 Cl, and to 4 Rh of the surface; its own record has a doubt; its sort is unchecked against measurements. The runs have no spin, and for such a Ti cases with and without spin compare poorly.", "RPBE": 454.49, "PBEsol": 454.47}, {"member": "bare Ru(0001)", "note": "2p3/2 of Ti in Cl2Ti, bonded to 2 Cl, and to 4 Ru of the surface; its own record has a doubt; its sort is unchecked against measurements. The runs have no spin, and for such a Ti cases with and without spin compare poorly.", "PBEsol": 454.23}, {"member": "bare Ta(110)", "note": "2p3/2 of Ti in Cl2Ti, bonded to 2 Cl, and to 3 Ta of the surface; its own record has a doubt; its sort is unchecked against measurements. The runs are spin-polarised, and for such a Ti cases with and without spin compare poorly.", "r²SCAN": 452.97, "RPBE": 453.35, "PBEsol": 453.44}, {"member": "bare TiN(100)", "note": "2p3/2 of Ti in Cl2Ti, bonded to 2 Cl, and to N of the surface; its own record has a doubt; its sort is unchecked against measurements. The runs have no spin, and for such a Ti cases with and without spin compare poorly.", "RPBE": 454.23, "PBEsol": 454.22}, {"member": "bare W(110)", "note": "2p3/2 of Ti in Cl2Ti, bonded to 2 Cl, and to 4 W of the surface; its own record has a doubt; its sort is unchecked against measurements. The runs have no spin, and for such a Ti cases with and without spin compare poorly.", "RPBE": 453.95, "PBEsol": 453.95}]}, {"quantity": "Cl 2p3/2 binding energy from the Fermi level, in eV", "methods_and_checks": ["Plane-wave PAW DFT in VASP 6.6.1, as the difference of total energies with and without a core hole, corrected on a surface for the hole's periodic images. Each functional takes the same structure, which r²SCAN+rVV10 in our DFT code relaxed, mostly from a learned potential's proposal. Each element's binding energies are tied to one measured line, so the functionals' agreement on their size shows little, and it's their changes between members that test them. The runs have a frozen core, and on our test molecules r²SCAN's 2p shifts of Al, Si, P and S were on average 6 to 7% larger than all-electron PySCF's, by up to 0.6 eV, and some metals' were off by as large a share or more. A small shift whose initial- and final-state parts nearly cancel can be off by a larger one. A member with unlike atoms of an element gives the sort that its note names. Unless the quantity names an element, that atom can be of another element from one member to the next, as the one that binds comes first. Outside metals each face has its own zero, its vacuum level, so a change of binding energy between faces includes that of their potentials, and spectra wouldn't show it as it stands. Members can differ in their site and coverage, and their own records have the known errors."], "members": [{"member": "bare Co(0001)", "note": "2p3/2 of Cl, bonded to 3 Co of the surface; its sort is unchecked against measurements", "r²SCAN": 198.63, "RPBE": 198.65, "PBEsol": 198.68}, {"member": "bare Ir(111)", "note": "2p3/2 of Cl, bonded to 3 Ir of the surface; its sort is unchecked against measurements", "r²SCAN": 198.7, "RPBE": 198.79, "PBEsol": 198.84}, {"member": "bare Mo(110)", "note": "2p3/2 of Cl, bonded to 3 Mo of the surface; its sort is unchecked against measurements", "r²SCAN": 199.35, "RPBE": 199.38, "PBEsol": 199.42}, {"member": "bare Pt(111)", "note": "2p3/2 of Cl, bonded to 3 Pt of the surface; its own record has a doubt; its sort is unchecked against measurements", "r²SCAN": 198.31, "RPBE": 198.4, "PBEsol": 198.46}, {"member": "bare Rh(111)", "note": "2p3/2 of Cl, bonded to 3 Rh of the surface; its sort is unchecked against measurements", "r²SCAN": 198.57, "RPBE": 198.65, "PBEsol": 198.7}, {"member": "bare Ru(0001)", "note": "2p3/2 of Cl, bonded to 3 Ru of the surface; its sort is unchecked against measurements", "r²SCAN": 198.85, "RPBE": 198.92, "PBEsol": 198.98}, {"member": "bare Ta(110)", "note": "2p3/2 of Cl, bonded to 4 Ta of the surface; its sort is unchecked against measurements", "r²SCAN": 199.89, "RPBE": 199.9, "PBEsol": 199.92}, {"member": "bare TiN(100)", "note": "2p3/2 of Cl, bonded to Ti of the surface; its sort is unchecked against measurements", "r²SCAN": 197.94, "RPBE": 197.94, "PBEsol": 197.91}, {"member": "bare W(110)", "note": "2p3/2 of Cl, bonded to 3 W of the surface; its sort is unchecked against measurements", "r²SCAN": 199.5, "RPBE": 199.55, "PBEsol": 199.58}], "agreement": {"margin": 0.1, "all methods": {"on_each_member's_sign": {"agree": 9, "disagree": 0}, "on_each_pair's_order": {"agree": 34, "disagree": 0, "too_close_to_tell": 2}}, "RPBE against r²SCAN": {"on_each_member's_sign": {"agree": 9, "disagree": 0}, "on_each_pair's_order": {"agree": 34, "disagree": 0, "too_close_to_tell": 2}, "mean_difference": 0.0489, "mean_absolute_difference_as_percent_of_the_mean_size": 0.0, "mean_absolute_difference_in_changes_between_members_as_percent_of_their_mean_size": 5.8}, "PBEsol against r²SCAN": {"on_each_member's_sign": {"agree": 9, "disagree": 0}, "on_each_pair's_order": {"agree": 34, "disagree": 0, "too_close_to_tell": 2}, "mean_difference": 0.0833, "mean_absolute_difference_as_percent_of_the_mean_size": 0.0, "mean_absolute_difference_in_changes_between_members_as_percent_of_their_mean_size": 9.7}}}, {"quantity": "shift from the substrate's own line, of a surface atom that the species has changed, in eV", "methods_and_checks": ["Plane-wave PAW DFT in VASP 6.6.1, as the difference of total energies with and without a core hole, corrected on a surface for the hole's periodic images. Each functional takes the same structure, which r²SCAN+rVV10 in our DFT code relaxed, mostly from a learned potential's proposal. Each element's binding energies are tied to one measured line, so the functionals' agreement on their size shows little, and it's their changes between members that test them. The runs have a frozen core, and on our test molecules r²SCAN's 2p shifts of Al, Si, P and S were on average 6 to 7% larger than all-electron PySCF's, by up to 0.6 eV, and some metals' were off by as large a share or more. A small shift whose initial- and final-state parts nearly cancel can be off by a larger one. A member with unlike atoms of an element gives the sort that its note names. Unless the quantity names an element, that atom can be of another element from one member to the next, as the one that binds comes first. Outside metals each face has its own zero, its vacuum level, so a change of binding energy between faces includes that of their potentials, and spectra wouldn't show it as it stands. Members can differ in their site and coverage, and their own records have the known errors."], "members": [{"member": "bare Co(0001)", "note": "2p3/2 of surface Co bonded to 9 Co, and to Ti of the species; its own record has a doubt; its sort is unchecked against measurements", "r²SCAN": 0.09, "RPBE": 0.08, "PBEsol": 0.06}, {"member": "bare Ir(111)", "note": "4f7/2 of surface Ir bonded to 9 Ir, and to Ti of the species; its sort is unchecked against measurements", "r²SCAN": -0.32, "RPBE": -0.32, "PBEsol": -0.32}, {"member": "bare Mo(110)", "note": "3d5/2 of surface Mo bonded to 10 Mo, and to Cl of the species; its sort is unchecked against measurements", "r²SCAN": -0.18, "RPBE": -0.19, "PBEsol": -0.18}, {"member": "bare Pt(111)", "note": "4f7/2 of surface Pt bonded to 9 Pt, and to Ti of the species; the mean of 2 at -0.32 and 2 at 0.44 in r²SCAN; its own record has a doubt; its sort is unchecked against measurements", "r²SCAN": 0.06, "RPBE": 0.01, "PBEsol": 0.0}, {"member": "bare Rh(111)", "note": "3d5/2 of surface Rh bonded to 9 Rh, and to Ti of the species; its sort is unchecked against measurements", "r²SCAN": -0.18, "RPBE": -0.2, "PBEsol": -0.22}, {"member": "bare Ru(0001)", "note": "3d5/2 of surface Ru bonded to 9 Ru, and to Ti of the species; its sort is unchecked against measurements", "r²SCAN": -0.39, "RPBE": -0.38, "PBEsol": -0.37}, {"member": "bare Ta(110)", "note": "4f7/2 of surface Ta bonded to 10 Ta, and to Ti of the species; its sort is unchecked against measurements", "r²SCAN": -0.21, "RPBE": -0.23, "PBEsol": -0.22}, {"member": "bare TiN(100)", "note": "2p3/2 of surface Ti bonded to 5 N, and to Cl of the species; the mean of 2 at 0.12 and 2 at 0.59 in r²SCAN; its sort is unchecked against measurements", "r²SCAN": 0.36, "RPBE": 0.29, "PBEsol": 0.29}, {"member": "bare W(110)", "note": "4f7/2 of surface W bonded to 10 W, and to Cl of the species; its sort is unchecked against measurements", "r²SCAN": -0.17, "RPBE": -0.17, "PBEsol": -0.16}, {"member": "bare monoclinic HfO₂(-111)", "note": "4f7/2 of surface Hf bonded to 6 O, and to Cl of the species; its sort is unchecked against measurements", "r²SCAN": 0.28, "HSE06": 0.3, "PBEsol": 0.25}, {"member": "bare monoclinic ZrO₂(-111)", "note": "3d5/2 of surface Zr bonded to 6 O, and to Cl of the species; its sort is unchecked against measurements", "r²SCAN": 0.19, "HSE06": 0.2, "PBEsol": 0.16}], "agreement": {"margin": 0.1, "all methods": {"on_each_member's_sign": {"agree": 9, "disagree": 0, "too_close_to_tell": 2}, "on_each_pair's_order": {"agree": 42, "disagree": 0, "too_close_to_tell": 13}}, "PBEsol against r²SCAN": {"on_each_member's_sign": {"agree": 9, "disagree": 0, "too_close_to_tell": 2}, "on_each_pair's_order": {"agree": 42, "disagree": 0, "too_close_to_tell": 13}, "mean_difference": -0.0218, "mean_absolute_difference_as_percent_of_the_mean_size": 12.3, "mean_absolute_difference_in_changes_between_members_as_percent_of_their_mean_size": 11.4}, "RPBE against r²SCAN": {"on_each_member's_sign": {"agree": 7, "disagree": 0, "too_close_to_tell": 2}, "on_each_pair's_order": {"agree": 27, "disagree": 0, "too_close_to_tell": 9}, "mean_difference": -0.0189, "mean_absolute_difference_as_percent_of_the_mean_size": 9.7, "mean_absolute_difference_in_changes_between_members_as_percent_of_their_mean_size": 10.9}, "HSE06 against r²SCAN": {"on_each_member's_sign": {"agree": 2, "disagree": 0}, "on_each_pair's_order": {"agree": 0, "disagree": 0, "too_close_to_tell": 1}, "mean_difference": 0.015, "mean_absolute_difference_as_percent_of_the_mean_size": 6.4, "mean_absolute_difference_in_changes_between_members_as_percent_of_their_mean_size": null}}}, {"quantity": "Ti 2p3/2 binding energy from the clean face's vacuum level, in eV", "methods_and_checks": ["Plane-wave PAW DFT in VASP 6.6.1, as the difference of total energies with and without a core hole, corrected on a surface for the hole's periodic images. Each functional takes the same structure, which r²SCAN+rVV10 in our DFT code relaxed, mostly from a learned potential's proposal. Each element's binding energies are tied to one measured line, so the functionals' agreement on their size shows little, and it's their changes between members that test them. The runs have a frozen core, and on our test molecules r²SCAN's 2p shifts of Al, Si, P and S were on average 6 to 7% larger than all-electron PySCF's, by up to 0.6 eV, and some metals' were off by as large a share or more. A small shift whose initial- and final-state parts nearly cancel can be off by a larger one. A member with unlike atoms of an element gives the sort that its note names. Unless the quantity names an element, that atom can be of another element from one member to the next, as the one that binds comes first. Outside metals each face has its own zero, its vacuum level, so a change of binding energy between faces includes that of their potentials, and spectra wouldn't show it as it stands. Members can differ in their site and coverage, and their own records have the known errors."], "members": [{"member": "bare monoclinic HfO₂(-111)", "note": "2p3/2 of Ti in Cl3Ti, bonded to 3 Cl, and to 2 O of the surface; its own record has a doubt; its sort is unchecked against measurements. Its energy was slow to settle, probably as electrons drifted into a level that the hole pulls down, so every functional's value may include some or all of that transfer.", "r²SCAN": 463.07, "HSE06": 463.27, "PBEsol": 462.66}, {"member": "bare monoclinic ZrO₂(-111)", "note": "2p3/2 of Ti in Cl3Ti, bonded to 3 Cl, and to 2 O of the surface; its own record has a doubt; its sort is unchecked against measurements. Its energy was slow to settle, probably as electrons drifted into a level that the hole pulls down, so every functional's value may include some or all of that transfer.", "r²SCAN": 462.84, "HSE06": 463.04, "PBEsol": 462.45}], "agreement": {"margin": 0.1, "all methods": {"on_each_member's_sign": {"agree": 2, "disagree": 0}, "on_each_pair's_order": {"agree": 1, "disagree": 0}}, "HSE06 against r²SCAN": {"on_each_member's_sign": {"agree": 2, "disagree": 0}, "on_each_pair's_order": {"agree": 1, "disagree": 0}, "mean_difference": 0.2, "mean_absolute_difference_as_percent_of_the_mean_size": 0.0, "mean_absolute_difference_in_changes_between_members_as_percent_of_their_mean_size": 0.0}, "PBEsol against r²SCAN": {"on_each_member's_sign": {"agree": 2, "disagree": 0}, "on_each_pair's_order": {"agree": 1, "disagree": 0}, "mean_difference": -0.4, "mean_absolute_difference_as_percent_of_the_mean_size": 0.1, "mean_absolute_difference_in_changes_between_members_as_percent_of_their_mean_size": 8.7}}}, {"quantity": "Cl 2p3/2 binding energy from the clean face's vacuum level, in eV", "methods_and_checks": ["Plane-wave PAW DFT in VASP 6.6.1, as the difference of total energies with and without a core hole, corrected on a surface for the hole's periodic images. Each functional takes the same structure, which r²SCAN+rVV10 in our DFT code relaxed, mostly from a learned potential's proposal. Each element's binding energies are tied to one measured line, so the functionals' agreement on their size shows little, and it's their changes between members that test them. The runs have a frozen core, and on our test molecules r²SCAN's 2p shifts of Al, Si, P and S were on average 6 to 7% larger than all-electron PySCF's, by up to 0.6 eV, and some metals' were off by as large a share or more. A small shift whose initial- and final-state parts nearly cancel can be off by a larger one. A member with unlike atoms of an element gives the sort that its note names. Unless the quantity names an element, that atom can be of another element from one member to the next, as the one that binds comes first. Outside metals each face has its own zero, its vacuum level, so a change of binding energy between faces includes that of their potentials, and spectra wouldn't show it as it stands. Members can differ in their site and coverage, and their own records have the known errors."], "members": [{"member": "bare monoclinic HfO₂(-111)", "note": "2p3/2 of Cl in Cl3Ti, bonded to Ti, and to 2 Hf of the surface; its sort is unchecked against measurements", "r²SCAN": 203.78, "HSE06": 203.8, "PBEsol": 203.81}, {"member": "bare monoclinic ZrO₂(-111)", "note": "2p3/2 of Cl, bonded to 2 Zr of the surface; its sort is unchecked against measurements", "r²SCAN": 203.18, "HSE06": 203.21, "PBEsol": 203.24}], "agreement": {"margin": 0.1, "all methods": {"on_each_member's_sign": {"agree": 2, "disagree": 0}, "on_each_pair's_order": {"agree": 1, "disagree": 0}}, "HSE06 against r²SCAN": {"on_each_member's_sign": {"agree": 2, "disagree": 0}, "on_each_pair's_order": {"agree": 1, "disagree": 0}, "mean_difference": 0.025, "mean_absolute_difference_as_percent_of_the_mean_size": 0.0, "mean_absolute_difference_in_changes_between_members_as_percent_of_their_mean_size": 1.7}, "PBEsol against r²SCAN": {"on_each_member's_sign": {"agree": 2, "disagree": 0}, "on_each_pair's_order": {"agree": 1, "disagree": 0}, "mean_difference": 0.045, "mean_absolute_difference_as_percent_of_the_mean_size": 0.0, "mean_absolute_difference_in_changes_between_members_as_percent_of_their_mean_size": 5.0}}}]}